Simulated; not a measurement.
{"formula": "Mn3Ru4Al", "space_group": "Pmmm", "property": "plasma frequency and Fermi velocity", "method": {"name": "r²SCAN", "program": "The DFT code and BoltzTraP2 26.3.1", "known_error": "In our tests on 28 metals, its plasma frequencies missed the measured ones by 13% in the median and were mostly too high, most of all in the magnets Fe and FeSn, at 1.7 and 2.6 times the measured."}, "notes": ["BoltzTraP2 interpolated the bands from 815 irreducible k-points. The sums over the Fermi surface are at 300 K, without spin–orbit coupling. The plasma frequency is Drude's, unscreened. All electrons are taken to have one mean free path λ, which isn't calculated. Correlations that make electrons heavier are left out.", "These are the figures of the magnetic order that is given, and can change much with that order.", "The remaining notes are on the crystal's structure and ground state.", "r²SCAN can give a metal moments that are too large, or that the real one lacks, and can choose the wrong order.", "r²SCAN's large moments on Mn made several metals' volumes over 5% too large in our tests."], "structure": {"cell": {"a": 3.017, "b": 4.202, "c": 8.413}, "sites": [["Mn", "1a", 0, 0, 0], ["Mn", "2r", 0, 0.5, 0.2507], ["Ru", "1f", 0.5, 0.5, 0], ["Ru", "1h", 0.5, 0.5, 0.5], ["Ru", "2s", 0.5, 0, 0.2461], ["Al", "1c", 0, 0, 0.5]], "relaxed_in": "r²SCAN", "starting_structure": "a calculated one from the Alexandria database"}, "values": {"plasma_frequency_eV": 4.05, "rms_fermi_velocity_1e5_m_per_s": 3.84, "resistivity_times_mean_free_path_1e-16_ohm_m2": 12.6, "lowest_plasma_frequency_eV": 3.18, "highest_plasma_frequency_eV": 4.95, "resistivity_times_mean_free_path_along_best_axis_1e-16_ohm_m2": 9.27, "resistivity_times_mean_free_path_along_worst_axis_1e-16_ohm_m2": 17.9, "spin_polarisation_of_current_percent": 25}, "ground_state": {"method": "r²SCAN", "program": "dft", "energy_above_hull_meV_per_atom": 21, "magnetic_order": "ferrimagnetic"}, "notes_on_the_results": {"notes": ["The plasma frequency is 4.95 eV along a, 3.82 along b and 3.18 along c, with a root mean square of 4.05.", "The resistivity times λ is 9.27 × 10⁻¹⁶ Ω m² along a, 13.4 along b and 17.9 along c, with a harmonic mean of 12.6.", "The mean plasma frequency is 3.20 eV for the majority spin and 2.48 eV for the minority spin, which add in squares. In these sums the two spins have 0.31 and 0.26 states per eV and atom, with root-mean-square velocities of 4.09 and 3.50 × 10⁵ m/s. With one relaxation time, the current's spin polarisation is 25%, in favour of the majority spin."]}, "run_times": {"this_property": ["r²SCAN single point with band energies, 6 runs (8 atoms, 800 k-points, spin-polarised): from 16 s to 22 s (both of those: bands at 320 k-points) on 16 vCPUs (AMD EPYC), summing to 1.8 min.", "BoltzTraP2, band interpolation and Boltzmann transport, 3 runs (8 atoms, 17 bands): from 8 s (130 irreducible k-points) to 13 s (815 irreducible k-points) on 4 vCPUs (AMD EPYC), summing to 30 s.", "Together these used 31 vCPU-minutes."]}}